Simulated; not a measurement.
{"formula": "Zr6Ni16Ge7", "space_group": "Fm-3m", "property": "optical response and colour of a metal", "method": {"name": "r²SCAN", "program": "dft", "known_error": "In our tests on 21 metals, its reflectance near 633 nm missed the measured one by 4 percentage points in the median, but by 19 to 28 in copper, TiN and AuAl₂, and in an earlier test by 38 in VN."}, "notes": ["The spectrum is that of independent particles, without local fields or spin–orbit coupling. The free electrons' damping isn't calculated, but taken as 0.1 eV. The transitions between bands are smeared by 0.1 eV, and their lifetimes, which would smooth peaks and dips, are left out.", "A reflectance is a flat surface's at normal incidence, and the colour is that of its mirror reflection in daylight. They and ε are means over polarisations. The film is free-standing and has that mean ε, and the sunlight is AM1.5G. The sphere is far smaller than the wavelength, and a value for a range is a mean over photon energy.", "The lowest plasmon is taken as the first energy at which ε₁ rises through zero with an ε₂ under 2, or under 5 if that zero is sharp. The strongest peak of energy loss can lie far higher. Over 8 eV ε₁ often grazes zero, so the plasmon can be many eV wide, and another zero could have counted. Its energy hasn't been tested against measurement."], "values": {"unscreened_plasma_energy_of_free_electrons_eV": 2.05, "lowest_plasmon_eV": 18.37, "interband_onset_eV": null, "reflectance_percent": {"450 nm": 49, "550 nm": 54, "633 nm": 57, "650 nm": 57}, "permittivity_at_633_nm": {"ε1": -0.86, "ε2": 24}, "interband_ε2": {"0.5 eV": 120, "0.75 eV": 57, "1 eV": 28, "1.25 eV": 23, "1.5 eV": 18, "2 eV": 23, "3 eV": 14, "5 eV": 7.2}, "plasmonic_quality_−ε1/ε2_at_633_nm": 0.04, "colour_CIELAB": {"L*": 78, "a*": 1, "b*": 5, "C*": 5}, "sunlight_absorbed_by_an_opaque_piece_percent": 43, "daylight_through_a_10_nm_film_percent": 23, "absorption_of_a_small_sphere_in_water_um2_per_um3": {"400 to 700 nm": 15, "700 to 1350 nm": 5.6}, "mean_interband_ε2_from_800_to_2500_nm": 42}, "structure": {"cell": {"a": 11.568}, "sites": [["Zr", "24e", 0.2923, 0, 0], ["Ni", "32f", 0.1187, 0.1187, 0.1187], ["Ni", "32f", 0.3306, 0.3306, 0.3306], ["Ge", "4a", 0, 0, 0], ["Ge", "24d", 0, 0.25, 0.25]], "relaxed_in": "r²SCAN", "starting_structure": "a calculated one from the Materials Project"}, "ground_state": {"method": "r²SCAN", "program": "dft", "energy_above_hull_meV_per_atom": 0, "magnetic_order": "none"}, "notes_on_the_results": {"notes": ["The mean ε₁ first rises through zero at 0.24 eV, but with an ε₂ of 208 that is too damped to count as a plasmon. The lowest zero that is sharp, or has little loss, is the plasmon at 18.37 eV.", "Up to 8 eV, the mean ε₂ of the transitions between bands has local peaks of 27 at 1.8 eV and 9.3 at 5.4 eV. It is already over 1 at 0.3 eV, the lowest energy that is looked at, so no onset is given. A clear window, in which it stays under 1 just above the plasmon, is looked for only where the plasmon lies under 5 eV.", "Between 0.5 and 5 eV, a small sphere of it in water absorbs with its most prominent peak at 4.92 eV, where its cross-section for each volume is 60 μm² per μm³ and ε is −0.30 + 7.4i. The sphere's plasmon needs ε₁ near −3.5 and a small ε₂."]}, "run_times": {"this_property": ["r²SCAN single point with independent-particle optics (29 atoms, 6×6×6 k-mesh, 461 bands, k·p interpolation between the k-points): 4.8 min on 4 vCPUs (AMD EPYC)."]}}